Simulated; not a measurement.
{"material": "P31c Si₃N₄(10-10) on Pnma SrRuO₃(100)", "what": "A dielectric film's permittivity, and the inverse capacitance of its ideal interface, calculated in r²SCAN+rVV10", "check_against_measurements": "The interface capacitance from this method failed its check against measurements, so it is only an ideal, abrupt interface's and shouldn't be taken for a real device's. On six measured capacitors it did worse than guessing, being about 60 m²/F too low for two of amorphous Al₂O₃, for which sapphire stood in, and from 7 too low to 9 too high for the others. The permittivities were far better than guessing, but also missed the bars that were set beforehand: the static one through a few crystals with soft modes, and the electronic one narrowly.", "cell": {"method": "Both lattices are from r²SCAN+rVV10 in VASP, and the electrode is strained to fit the film. This is the pair's smallest fit, whose faces needn't be those that would grow. The learned potential PET-MAD, with D3's dispersion, relaxed 128 placings and chose the endings and how the two lie. The potential has no spin, so it held the electrode rigid, with stand-ins for any Fe or Co. r²SCAN+rVV10 in our DFT code then relaxed the stack to 0.01 eV/Å, within any symmetry that it nearly had, and with the electrode's last 3 Å held where that potential left it. In DFT the electrode started as a ferromagnet. It wasn't searched for unstable modes, and nothing tests whether the two would react.", "film": {"bulk_lattice_lengths_A": [7.744, 7.744, 5.614], "atoms": 112, "thickness_between_outer_atoms_A": 26.9, "plane_at_the_interface_before_relaxing": "3 N"}, "electrode": {"bulk_lattice_lengths_A": [5.531, 7.848, 5.568], "atoms": 50, "thickness_between_outer_atoms_A": 13.9, "plane_at_the_interface_before_relaxing": "2 O", "strain_in_the_plane": "+0.8% and −1.3%"}, "shortest_distance_across": "1.63 Å, from the electrode's O to the film's Si"}, "definitions": "The permittivity is along the film's normal. For a film of thickness t, 1/C per area is t/(ε ε₀) plus this one interface's inverse capacitance, and a capacitor's other interface adds its own. t counts from where the film would begin if all its atoms had the density of its middle, and each Å by which that plane is moved into the film adds 11.29/ε m²/F. A negative value only means that the film acts thinner than t. The added oxide thickness is the same quantity in Å of SiO₂. The electrode's imperfect screening is included. A small part of that, the Fermi level's rise within its bands, was worked out from its levels outside the program. Here t counts from 0.03 Å above the electrode's highest atom. Our DFT code's own output counts t from the input's dielectric_boundary, midway between the two sides, and lacks that small part, so it prints another value.", "with_relaxed_ions": {"method": "r²SCAN+rVV10, on 5×4 k-points with 0.15 eV of Gaussian smearing. A charged sheet over the film draws in 3×10¹² electrons per cm², and the values come from a straight line through the potential's change in the film. The ions relax in its field, at 0 K, with the film free along its normal and in shear but clamped in its plane. Constant forces cancel those that the first relaxation left.", "program": "Our DFT code (PAW, 500 eV)", "known_error": "The permittivity was a median of 4% from measurements at room temperature, on 39 crystals, but four of the five measured above 30 came out 18 to 110% too high. The inverse capacitance failed its check, and in trials on about 40 stacks a thicker film, a tighter relaxation or an electrode's finer k-mesh moved it by up to 0.8 m²/F, but for one that then fell into another structure.", "moment_of_the_cell_bohr_magnetons": 23.9, "errors_from_the_lines_bend_and_any_leak_alone": {"permittivity": 0.02, "inverse_capacitance_m2_per_F": 0.04}, "static_permittivity": 7.83, "inverse_interface_capacitance_m2_per_F": -1.0, "added_oxide_thickness_A": -0.3}, "with_frozen_ions": {"method": "r²SCAN+rVV10, on 5×4 k-points with 0.15 eV of Gaussian smearing. A charged sheet over the film draws in 3×10¹² electrons per cm², and the values come from a straight line through the potential's change in the film. The ions are frozen.", "program": "Our DFT code (PAW, 500 eV)", "known_error": "The permittivity was 5% too high on average, against 36 measured crystals. This inverse capacitance wasn't compared with measurements. A k-mesh twice as fine moved it by up to 0.3 m²/F on ten electrodes. VASP repeated it within 0.5 on five of the six stacks that had a value in both codes.", "moment_of_the_cell_bohr_magnetons": 23.9, "errors_from_the_lines_bend_and_any_leak_alone": {"permittivity": 0.003, "inverse_capacitance_m2_per_F": 0.03}, "electronic_permittivity": 4.07, "inverse_interface_capacitance_m2_per_F": 1.3, "added_oxide_thickness_A": 0.4}, "bulk_crystal": {"method": "The dielectric response of the film's bulk crystal in r²SCAN+rVV10, along the film's normal, at 0 K and in a fixed cell", "program": "our DFT code", "known_error": "Against measurements, the electronic value was 5% too high on average (41 crystals). The static one was a median of 5% off (43), but up to 60% too high where a mode is soft, and over three times too high in rutile.", "pressure_at_this_lattice_GPa": 0.0, "static_permittivity": 7.84, "electronic_permittivity": 4.07}, "structure": {"about": "As relaxed above. The first 112 atoms are the film's.", "cell_in_the_plane_A": [[5.614, 0.0], [0.0, 7.744]], "symbols": "N N N Si Si Si Si N N N N N Si Si Si Si N N N N N Si Si Si Si N N N N N N Si Si Si Si N N N N N Si Si Si Si N N N N N Si Si Si Si N N N N N N Si Si Si Si N N N N N Si Si Si Si N N N N N Si Si Si Si N N N N N N Si Si Si Si N N N N N Si Si Si Si N N N N N Si Si Si Si N N N O O Sr O Ru Ru O Sr O O O O Sr O Ru Ru O Sr O O O O Sr O Ru Ru O Sr O O O O Sr O Ru Ru O Sr O O O O Sr O Ru Ru O Sr O O", "positions_A": "2.63 0.13 46.30; 0.74 2.43 46.90; 1.32 5.23 46.74; 0.54 3.92 46.20; 1.69 1.49 46.00; 1.58 6.47 45.70; 3.98 7.48 45.05; -0.04 6.70 44.81; 2.84 6.30 44.50; 5.30 3.90 44.67; 1.36 1.69 44.33; 4.10 1.24 44.15; 5.42 2.33 43.88; 5.42 5.33 43.62; 2.62 1.38 43.21; 2.62 6.14 42.85; 1.27 5.08 42.64; 4.19 5.54 42.36; 2.35 7.74 42.23; -0.01 2.70 42.19; 2.81 2.67 42.10; 1.40 3.61 41.74; 4.25 2.59 41.14; 4.32 5.52 40.63; 2.65 0.24 40.55; 4.17 1.06 40.32; 2.88 6.33 40.06; 1.46 3.90 40.03; 4.29 3.90 40.02; 0.07 6.36 40.01; 1.37 1.05 39.71; 5.45 0.25 39.47; 1.49 5.53 39.45; 1.48 2.59 38.91; 4.29 3.59 38.32; 0.06 2.66 37.91; 2.86 2.70 37.89; 5.13 0.03 37.79; 1.37 5.59 37.72; 4.18 5.06 37.40; 5.45 6.20 37.14; 5.45 1.38 36.75; 2.65 5.25 36.59; 2.64 2.34 36.20; 1.37 1.19 35.93; 4.17 1.72 35.63; 2.32 3.91 35.55; 0.06 6.57 35.45; 2.87 6.53 35.43; 1.48 7.46 35.02; 4.29 6.46 34.44; 4.29 1.66 33.90; 2.64 4.13 33.87; 4.18 4.93 33.62; 2.86 2.49 33.34; 1.49 7.78 33.32; 4.29 7.78 33.32; 0.06 2.49 33.30; 1.37 4.93 33.01; 5.45 4.13 32.77; 1.48 1.66 32.74; 1.48 6.46 32.20; 4.29 7.46 31.62; 0.06 6.53 31.20; 2.87 6.57 31.19; 5.13 3.91 31.08; 1.37 1.72 31.01; 4.17 1.19 30.70; 5.45 2.34 30.43; 5.45 5.25 30.05; 2.64 1.38 29.88; 2.65 6.20 29.50; 1.37 5.06 29.24; 4.18 5.59 28.92; 2.33 7.77 28.85; 0.05 2.70 28.74; 2.86 2.66 28.72; 1.48 3.59 28.32; 4.28 2.59 27.73; 4.29 5.53 27.18; 2.65 0.25 27.17; 4.18 1.05 26.91; 2.87 6.36 26.62; 1.48 3.91 26.63; 4.27 3.90 26.60; 0.08 6.35 26.60; 1.38 1.07 26.33; 5.48 0.24 26.09; 1.49 5.52 26.02; 1.45 2.60 25.52; 4.24 3.61 24.89; 0.02 2.66 24.55; 2.79 2.72 24.45; 5.24 7.76 24.39; 1.39 5.53 24.28; 4.19 5.10 24.00; -0.11 6.19 23.69; 5.38 1.39 23.42; 2.70 5.38 23.13; 2.57 2.44 22.74; 1.12 1.43 22.20; 4.10 1.75 22.34; 2.52 4.00 22.05; 0.08 6.57 22.01; 2.87 6.86 22.24; 1.45 7.49 21.49; 4.23 6.77 21.05; 4.98 1.82 20.86; 3.18 4.13 20.43; 3.69 5.61 20.06; 4.64 3.19 20.01; 4.66 0.38 20.05; 4.29 3.51 6.00; 4.29 0.08 6.00; 3.03 5.67 7.10; 0.55 1.80 7.20; 0.24 7.61 7.22; 0.24 3.73 7.22; 5.54 5.67 7.24; 3.07 1.80 7.35; 1.81 3.96 8.45; 1.81 7.38 8.45; 4.61 3.51 8.77; 4.61 0.08 8.77; 0.28 5.67 9.87; 2.74 1.80 9.99; 3.08 7.61 10.00; 3.08 3.73 10.00; 3.40 5.67 10.00; 0.27 1.80 10.09; 1.50 3.97 11.24; 1.51 7.36 11.25; 4.32 3.51 11.53; 4.32 0.09 11.52; 3.02 5.67 12.66; 0.58 1.80 12.69; 0.23 7.61 12.74; 0.24 3.73 12.76; 5.52 5.67 12.82; 3.06 1.80 12.87; 1.82 3.90 13.96; 1.78 7.42 13.99; 4.61 3.48 14.30; 4.58 0.11 14.26; 0.21 5.70 15.44; 2.78 1.79 15.57; 3.05 7.60 15.50; 3.04 3.72 15.53; 3.34 5.66 15.40; 0.26 1.78 15.63; 1.43 3.93 16.67; 1.52 7.44 16.74; 4.27 3.62 17.14; 4.34 -0.09 17.03; 2.82 5.69 17.92; 0.47 1.77 18.11; 0.20 7.61 18.42; 0.22 3.70 18.36; 5.82 5.67 18.40; 2.98 1.65 18.25; 2.00 3.60 19.41; 1.66 7.70 19.88"}, "run_times": ["structure search with the learned potential PET-MAD and D3 (162 atoms): 1,512 s on 16 vCPUs (AMD EPYC).", "r²SCAN+rVV10 relaxation of the stack in our DFT code (162 atoms): 1,772 s on 32 vCPUs (AMD EPYC).", "r²SCAN+rVV10 gating of the stack with frozen ions in our DFT code (162 atoms): 1,007 s on 32 vCPUs (AMD EPYC).", "r²SCAN+rVV10 gating of the stack with relaxed ions in our DFT code (162 atoms): 4,059 s on 60 vCPUs (Intel Xeon).", "r²SCAN+rVV10 dielectric response of the bulk crystal in our DFT code (28 atoms): 87 s on 16 vCPUs (AMD EPYC)."]}